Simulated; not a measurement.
{"formula": "Ti5GaSb3", "space_group": "P6_3/mcm", "property": "orbital make-up of the electronic states", "method": {"name": "r²SCAN, with Löwdin's projections of the states", "program": "our DFT code", "known_error": "In our tests on 61 crystals, our DFT code and VASP agreed within 0.05 eV on a centre and 1 point on a share nine times in ten, but another choice of orbitals often changes a share by 10 to 60% of itself, and typically moves a centre by 0.1 eV, or by 0.3 for an early metal's d and 0.7 for a metal's p."}, "notes": ["Our DFT code projects the states on free atoms' orbitals, made orthogonal by Löwdin's method, and our own script averages over energy, so counts and shares are approximate.", "A shell's centre is the mean energy of the middle 80% of its filled states, over all its element's atoms, and its marks are the means around their 10% and 90% points. Its count includes its share of the bonds, so a formally empty shell has one too.", "Energies are from the Fermi level, and states are counted down to −17 eV. A shell may have gaps between its marks, so its centre is a mean and needn't be a level. Weight in a distant band can pull a mark far out, and the centre too.", "Densities of states are of both spins, and are converged to about 5%, except beside narrow peaks and in dips. Those at the Fermi level are averaged over about 0.1 eV, so beside a steep edge they take in its tail.", "The rest of the states lies in shells that aren't named, such as most elements' outer s, or in no orbital, as between the atoms. Most metals' empty p shells aren't projected on, so their neighbours' counts and shares take in part of that weight.", "These states are calculated without spin–orbit coupling, which would split Sb 5p."], "values": {"filled_shells": {"Ti 3d": {"electrons_per_atom": 3.1, "centre_eV": -1.84, "lower_mark_eV": -5.2, "upper_mark_eV": -0.4}, "Ga 4s": {"electrons_per_atom": 1.2, "centre_eV": -7.02, "lower_mark_eV": -9.2, "upper_mark_eV": -3.8}, "Ga 4p": {"electrons_per_atom": 2.4, "centre_eV": -3.42, "lower_mark_eV": null, "upper_mark_eV": -0.9}, "Sb 5s": {"electrons_per_atom": 1.5, "centre_eV": -10.59, "lower_mark_eV": -11.8, "upper_mark_eV": -7.1}, "Sb 5p": {"electrons_per_atom": 3.6, "centre_eV": -4.09, "lower_mark_eV": -6.3, "upper_mark_eV": -2.2}}, "states_at_the_fermi_level_per_eV_per_atom": 0.53, "mean_states_per_eV_per_atom_in_ranges_from_the_fermi_level": {"−1.5 to 0 eV": 0.73, "−0.3 to 0 eV": 0.46, "0 to 0.3 eV": 0.59, "0 to 1.5 eV": 1.03}, "shares_at_the_fermi_level_percent": {"Ti 3d": 87, "Sb 5p": 4, "Ga 4p": 2, "Sb 5s": 1, "the rest": 6}, "states_at_the_fermi_level_per_eV_per_atom_of_its_element": {"Ti 3d": 0.83, "Ga 4s": 0.012, "Ga 4p": 0.087, "Sb 5s": 0.008, "Sb 5p": 0.068}}, "structure": {"cell": {"a": 8.205, "c": 5.503}, "sites": [["Ti", "4d", "1/3", "2/3", 0], ["Ti", "6g", 0.2687, 0, 0.25], ["Ga", "2b", 0, 0, 0], ["Sb", "6g", 0.6114, 0, 0.25]], "relaxed_in": "r²SCAN", "starting_structure": "a calculated one from the Open Quantum Materials Database"}, "ground_state": {"method": "r²SCAN", "program": "our DFT code", "energy_above_hull_meV_per_atom": 0, "magnetic_order": "none"}, "notes_on_the_results": {"notes": ["Part of Ga 4p lies far down, among the s bands, which pull its lower mark down to −8.7 eV, so that isn't given as a value.", "Within 1.5 eV of the Fermi level the density of states, per eV and atom and averaged over about 0.1 eV, is highest (1.52) at +1.05 eV. Within 1.5 eV of the Fermi level it is lowest (0.45) at −0.15 eV."]}, "run_times": {"this_property": ["Our DFT code, r²SCAN single point with density of states (18 atoms, 175 k-points, 1,200-point k-mesh for the density of states): 38 s on 16 vCPUs (AMD EPYC)."]}}